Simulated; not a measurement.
{"formula": "C6H6N10O10", "space_group": "P2_1/c", "property": "spin–orbit splittings at the band edges", "method": {"name": "r²SCAN with spin–orbit coupling", "program": "dft", "known_error": "In our tests on 11 semiconductors with no atom heavier than tellurium, r²SCAN's split-off energies were typically 5% under the measured ones (in Carrier and Wei, arXiv:cond-mat/0403409), while its gaps are usually too narrow, and its spin splittings have had only one test against measurement (Sakano et al., arXiv:1205.3005)."}, "notes": ["The bands, and so the gap, were made self-consistent with spin–orbit coupling, with no atom moved.", "The crystal has an inversion, which with time reversal keeps every level twofold, so no band's spins are split.", "Coordinates of k are in the reciprocal axes of the conventional cell."], "caution": "The crystal's structure or ground state is in some doubt; see the notes after the results.", "values": {"r²SCAN_gap_without_the_coupling_eV": 1.94, "r²SCAN_gap_with_the_coupling_eV": 1.94, "valence_top_at": "near k = (0.5, 0.17, 0)", "conduction_bottom_at": "near k = (0.42, 0.5, 0.38)", "valence_spin_splitting_meV": 0, "valence_spin_splitting_coefficient_α_eV_Å": 0, "conduction_spin_splitting_meV": 0, "conduction_spin_splitting_coefficient_α_eV_Å": 0}, "structure": {"cell": {"a": 9.129, "b": 5.714, "c": 13.012, "beta": 98.43}, "sites": [["C", "4e", 0.1217, 0.2056, 0.0587], ["C", "4e", 0.1434, 0.0987, 0.6233], ["C", "4e", 0.294, 0.0473, 0.6283], ["H", "4e", 0.2852, 0.0077, 0.9883], ["H", "4e", 0.2733, 0.7049, 0.8872], ["H", "4e", 0.4404, 0.7367, 0.9331], ["O", "4e", 0.0732, 0.5546, 0.2694], ["O", "4e", 0.0907, 0.0287, 0.3689], ["O", "4e", 0.2985, 0.6867, 0.7007], ["O", "4e", 0.3392, 0.7246, 0.4435], ["O", "4e", 0.5072, 0.662, 0.171], ["N", "4e", 0.0084, 0.5901, 0.4729], ["N", "4e", 0.0347, -0.0036, 0.6783], ["N", "4e", 0.2559, 0.1535, 0.032], ["N", "4e", 0.3596, 0.198, 0.5721], ["N", "4e", 0.3736, 0.6562, 0.1706]], "relaxed_in": "r²SCAN+rVV10", "starting_structure": "a measured one from the Crystallography Open Database"}, "ground_state": {"method": "r²SCAN+rVV10", "program": "dft", "energy_above_hull_meV_per_atom": 642, "magnetic_order": "none"}, "notes_on_the_results": {"notes": ["Without the coupling, neither edge is a threefold level that lies clear of the other bands, so no split-off energy is given.", "The remaining notes are on the crystal's structure and ground state.", "Its volume ends 8% smaller than in the measured structure from which it began. The calculation leaves out thermal and zero-point expansion.", "In our tests on crystals of molecules, so narrow a gap in r²SCAN+rVV10 was typically 25 to 40% narrower than HSE06's, which may itself be too narrow."]}, "run_times": {"this_property": ["r²SCAN single point, 2 runs (64 atoms): 14 s (18 k-points) and 23 s (60 k-points) on 16 vCPUs (Intel Xeon).", "r²SCAN single point with band energies, 4 runs (64 atoms, 18 k-points): from 24 s (bands at 15 k-points) to 47 s (bands at 44 k-points) on 16 vCPUs (Intel Xeon), summing to 2.2 min.", "r²SCAN+SOC single point with band energies (64 atoms, 18 k-points, with a search for the band edges over many further k-points): 21 s on 16 vCPUs (AMD EPYC).", "Together these used 50 vCPU-minutes."]}}